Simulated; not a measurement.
{"formula": "Ca2Ag4InAl3", "space_group": "P-4m2", "property": "plasma frequency and Fermi velocity", "method": {"name": "r²SCAN", "program": "The DFT code and BoltzTraP2 26.3.1", "known_error": "In our tests on 28 metals, its plasma frequencies missed the measured ones by 13% in the median and were mostly too high, most of all in the magnets Fe and FeSn, at 1.7 and 2.6 times the measured."}, "notes": ["BoltzTraP2 interpolated the bands from 1560 irreducible k-points. The sums over the Fermi surface are at 300 K, without spin–orbit coupling. The plasma frequency is Drude's, unscreened. All electrons are taken to have one mean free path λ, which isn't calculated. Correlations that make electrons heavier are left out."], "structure": {"cell": {"a": 4.416, "c": 11.034}, "sites": [["Ca", "2g", 0, 0.5, 0.2436], ["Ag", "1a", 0, 0, 0], ["Ag", "1b", 0.5, 0.5, 0], ["Ag", "2g", 0, 0.5, 0.6483], ["In", "1c", 0.5, 0.5, 0.5], ["Al", "1d", 0, 0, 0.5], ["Al", "2g", 0, 0.5, 0.8773]], "relaxed_in": "r²SCAN", "starting_structure": "a calculated one from the Alexandria database"}, "values": {"plasma_frequency_eV": 5.6, "rms_fermi_velocity_1e5_m_per_s": 7.79, "resistivity_times_mean_free_path_1e-16_ohm_m2": 12.8, "lowest_plasma_frequency_eV": 4.12, "highest_plasma_frequency_eV": 6.22, "resistivity_times_mean_free_path_along_best_axis_1e-16_ohm_m2": 10.4, "resistivity_times_mean_free_path_along_worst_axis_1e-16_ohm_m2": 24.0}, "ground_state": {"method": "r²SCAN", "program": "dft", "energy_above_hull_meV_per_atom": 82, "magnetic_order": "none"}, "notes_on_the_results": {"notes": ["The plasma frequency is 6.22 eV in the ab plane and 4.12 along c, with a root mean square of 5.60. On their own k-mesh, these sums have 0.43 states per eV and atom at the Fermi level.", "The resistivity times λ is 10.4 × 10⁻¹⁶ Ω m² in the ab plane and 24.0 along c, with a harmonic mean of 12.8."]}, "run_times": {"this_property": ["r²SCAN single point with band energies (10 atoms, 200 k-points, bands at 50 k-points): 26 s on 4 vCPUs (AMD EPYC).", "r²SCAN single point with band energies, 9 runs (10 atoms, 200 k-points): from 15 s (bands at 105 k-points) to 42 s (bands at 320 k-points) on 16 vCPUs (AMD EPYC), summing to 4.4 min.", "BoltzTraP2, band interpolation and Boltzmann transport, 5 runs (10 atoms): from 7 s (7 bands, 50 irreducible k-points) to 26 s (10 bands, 1,560 irreducible k-points) on 4 vCPUs (AMD EPYC), summing to 74 s.", "Together these used 77 vCPU-minutes."]}}